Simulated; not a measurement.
{"formula": "Ba2Pd6PtSi", "space_group": "C2/m", "property": "optical response and colour of a metal", "method": {"name": "r²SCAN", "program": "dft", "known_error": "In our tests on 21 metals, its reflectance near 633 nm missed the measured one by 4 percentage points in the median, but by 19 to 28 in copper, TiN and AuAl₂, and in an earlier test by 38 in VN."}, "notes": ["The spectrum is that of independent particles, without local fields or spin–orbit coupling. The free electrons' damping isn't calculated, but taken as 0.1 eV. The transitions between bands are smeared by 0.1 eV, and their lifetimes, which would smooth peaks and dips, are left out.", "A reflectance is a flat surface's at normal incidence, and the colour is that of its mirror reflection in daylight. They and ε are means over polarisations. The film is free-standing and has that mean ε, and the sunlight is AM1.5G. The sphere is far smaller than the wavelength, and a value for a range is a mean over photon energy.", "The lowest plasmon is taken as the first energy at which ε₁ rises through zero with an ε₂ under 2, or under 5 if that zero is sharp."], "structure": {"cell": {"a": 11.801, "b": 5.554, "c": 8.4, "beta": 128.99}, "sites": [["Ba", "4i", 0.2715, 0, 0.8199], ["Pd", "4i", 0.2544, 0, 0.3898], ["Pd", "8j", 0.0178, 0.2488, 0.2896], ["Pt", "2a", 0, 0, 0], ["Si", "2d", 0, 0.5, 0.5]], "relaxed_in": "r²SCAN", "starting_structure": "a calculated one from the Alexandria database"}, "values": {"unscreened_plasma_energy_of_free_electrons_eV": 2.52, "least_unscreened_plasma_energy_over_polarisations_eV": 2.13, "polarisation_of_plasmon_and_onset": "in the direction in which the crystal conducts best", "lowest_plasmon_eV": null, "interband_onset_eV": null, "reflectance_percent": {"450 nm": 52, "550 nm": 53, "633 nm": 52, "650 nm": 52}, "permittivity_at_633_nm": {"ε1": 2.3, "ε2": 21}, "interband_ε2": {"0.5 eV": 36, "0.75 eV": 30, "1 eV": 22, "1.25 eV": 21, "1.5 eV": 23, "2 eV": 21, "3 eV": 12, "5 eV": 4.8}, "colour_CIELAB": {"L*": 78, "a*": 0, "b*": 1, "C*": 1}, "sunlight_absorbed_by_an_opaque_piece_percent": 47, "daylight_through_a_10_nm_film_percent": 24, "width_of_hyperbolic_range_eV": 0.0, "absorption_of_a_small_sphere_in_water_um2_per_um3": {"400 to 700 nm": 17, "700 to 1350 nm": 5.2}, "mean_interband_ε2_from_800_to_2500_nm": 26}, "ground_state": {"method": "r²SCAN", "program": "dft", "energy_above_hull_meV_per_atom": 73, "magnetic_order": "none"}, "notes_on_the_results": {"notes": ["The free electrons' plasma energy is 2.52 eV (2.7 at 12° from c, 2.6 along b and 2.1 at 27° from a). The plasmon is given for light polarised in the direction in which the crystal conducts best. That polarisation's ε₁ first rises through zero at 0.40 eV, but with an ε₂ of 56 that is too damped to count as a plasmon. That polarisation has no plasmon up to 24 eV.", "For light polarised in the direction in which the crystal conducts best, the ε₂ of the transitions between bands is already over 1 at 0.3 eV, the lowest energy that is looked at, so no onset is given.", "At 633 nm, by axis, ε is −0.61 + 26i at 9° from c, 3.2 + 21i nearly perpendicular to the bc plane and 4.2 + 16i along b. Depending on the polarisation, the reflectance runs from 47 to 58%, a contrast of 11 points.", "The absorption of a small sphere of it in water has no strong, clear peak between 0.5 and 5 eV, but rises to 87 μm² per μm³ by 5 eV. The sphere's plasmon needs ε₁ near −3.5 and a small ε₂.", "From 5.95 eV to 8 eV, the highest that is looked at, ε₁ is negative for one polarisation and positive for another, and that is the widest of several such stretches. But to count as hyperbolic it has to be larger in size than ε₂ in both, and no such range is 0.05 eV wide. Within that stretch it comes nearest at 6.60 eV, where ε is −0.50 + 3.4i at 25° from a and 0.57 + 3.3i at 64° from c."]}, "run_times": {"this_property": ["r²SCAN single point with independent-particle optics (10 atoms, 300 k-points, 182 bands, k·p interpolation between the k-points): 47 s on 16 vCPUs (AMD EPYC)."]}}